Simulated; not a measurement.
{"formula": "Fr2NaEuI6", "space_group": "Fm-3m", "property": "electric field gradients and quadrupole couplings", "method": {"name": "r²SCAN+rVV10", "program": "dft", "known_error": "In our tests on 74 crystals, none a known magnet or with a U, 83 quadrupole couplings lay typically 10% from the measured ones, but small ones can be far off, and in four salts with nearly degenerate d orbitals Fe's Mössbauer splittings were mostly 1.6 to 3 times too large."}, "notes": ["The gradients are for atoms at rest. Vzz is the tensor's principal value of largest size. A coupling is the size of eQVzz/h, for the isotope's tabulated quadrupole moment Q (Stone, IAEA, INDC(NDS)-0833, 2021).", "Spin–orbit coupling is left out, which can move the gradients at and beside Eu and I. In our tests it moved some heavy elements' by next to nothing, and Bi's in Bi₂Se₃ by over half.", "We haven't compared a gradient at Fr with measurement, so the known error doesn't cover it.", "The gradients are those of the magnetic state, whose order, uneven filling of the orbitals or slight distortion can give a site a gradient or an asymmetry that the structure's symmetry forbids. Where it makes a site's atoms differ, the largest is given. An NQR line leaves out the hyperfine field of that order, which would split it.", "The remaining notes are on the crystal's structure and ground state.", "Nearly all the compounds of Fr from which the hull is built are copies of like elements' compounds, so a missing competing phase is likelier than usual.", "r²SCAN can make the volume of a compound of divalent Eu 5% too small."], "caution": "Some of these results are doubtful; see the notes after them.", "structure": {"cell": {"a": 12.242}, "sites": [["Fr", "8c", 0.25, 0.25, 0.25], ["Na", "4a", 0, 0, 0], ["Eu", "4b", 0.5, 0.5, 0.5], ["I", "24e", 0.2491, 0, 0]], "relaxed_in": "r²SCAN+rVV10", "starting_structure": "a guess, made by putting other elements into another crystal's structure, with its cell estimated from like compounds, by learned potentials and a fit to DFT's volumes"}, "values": {"sites": {"Fr": {"Vzz_1e21_V_per_m2": -0.62, "asymmetry": 0.0}, "Na": {"Vzz_1e21_V_per_m2": 0.02}, "Eu": {"Vzz_1e21_V_per_m2": null}, "I": {"Vzz_1e21_V_per_m2": 11.3, "asymmetry": 0.2, "Vzz_axis": "at 20° to its shortest bond (to Na)", "isotope": "127I", "quadrupole_coupling_size_MHz": 188, "highest_NQR_line_MHz": 55.8}}}, "ground_state": {"method": "r²SCAN+rVV10", "program": "dft", "energy_above_hull_meV_per_atom": 17, "magnetic_order": "ferromagnetic", "kind_of_order_is_decided_in_this_method": false}, "notes_on_the_results": {"notes": ["In 10²¹ V/m², Vzz comes out as +0.09 (asymmetry 0.00) at Eu. That isn't given as a value, since the f shell isn't half full, and this calculation can't be relied on for which of its orbitals are filled.", "By Löwdin's projections, I's p orbital along the axis of Vzz holds 1.76 electrons, and the two across it 1.87 each on average. These counts move charge from anions to cations, so they compare only between sites with like neighbours, and to about 0.03 electron. In our tests an imbalance of under 0.2 electron followed the gradient poorly.", "At Fr and Na, a coarser mesh of k-points may change the gradient by up to a quarter, or by 0.04 × 10²¹ V/m² where it is small.", "At Na the asymmetry comes out as 0.00, and 23Na's coupling and highest NQR line as 0.058 and 0.029 MHz. Only Vzz is given as a value, and it shows only that the gradient is near zero, since in a metal so small a one may be mostly the k-mesh's noise.", "The remaining notes are on the crystal's structure and ground state.", "The magnetic order is undecided, since the lowest states are too close to rank with confidence.", "A distortion to a lower symmetry strains the crystal by up to 1.5%, which is averaged out in the structure that is given.", "r²SCAN puts europium's filled 4f states too high, which often closes a gap, and then makes its magnetic order unreliable. In that functional the crystal's electrons nearly fill whole bands, so the real one may well be a semiconductor.", "r²SCAN+rVV10 can choose the wrong magnetic order in a metal."]}, "run_times": {"this_property": ["r²SCAN+rVV10 single point with electric field gradients, 2 runs (10 atoms, spin-polarised): 2.3 min (432 k-points) and 5.9 min (1,024 k-points) on 16 vCPUs (Intel Xeon).", "r²SCAN+rVV10 single point (10 atoms, 6×6×6 k-mesh, spin-polarised): 1.7 min on 16 vCPUs (Intel Xeon).", "Together these used 2.6 vCPU-hours."]}}